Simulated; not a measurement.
{"formula": "InRh2Te3", "space_group": "P-3m1", "property": "plasma frequency and Fermi velocity", "method": {"name": "r²SCAN", "program": "The DFT code and BoltzTraP2 26.3.1", "known_error": "In our tests on 28 metals, its plasma frequencies missed the measured ones by 13% in the median and were mostly too high, most of all in the magnets Fe and FeSn, at 1.7 and 2.6 times the measured."}, "notes": ["BoltzTraP2 interpolated the bands from 5058 irreducible k-points. The sums over the Fermi surface are at 300 K, without spin–orbit coupling. The plasma frequency is Drude's, unscreened. All electrons are taken to have one mean free path λ, which isn't calculated. Correlations that make electrons heavier are left out."], "structure": {"cell": {"a": 7.716, "c": 5.567}, "sites": [["In", "2d", "1/3", "2/3", 0.2911], ["Rh", "1a", 0, 0, 0], ["Rh", "3e", 0.5, 0, 0], ["Te", "6i", 0.1712, 0.8288, 0.7472]], "relaxed_in": "r²SCAN", "starting_structure": "a calculated one from the Alexandria database"}, "values": {"plasma_frequency_eV": 2.93, "rms_fermi_velocity_1e5_m_per_s": 3.47, "resistivity_times_mean_free_path_1e-16_ohm_m2": 21.6, "lowest_plasma_frequency_eV": 2.29, "highest_plasma_frequency_eV": 3.21, "resistivity_times_mean_free_path_along_best_axis_1e-16_ohm_m2": 18.6, "resistivity_times_mean_free_path_along_worst_axis_1e-16_ohm_m2": 31.8}, "ground_state": {"method": "r²SCAN", "program": "dft", "energy_above_hull_meV_per_atom": 89, "magnetic_order": "none"}, "notes_on_the_results": {"notes": ["The plasma frequency is 3.21 eV in the ab plane and 2.29 along c, with a root mean square of 2.93. On their own k-mesh, these sums have 0.65 states per eV and atom at the Fermi level.", "The resistivity times λ is 18.6 × 10⁻¹⁶ Ω m² in the ab plane and 31.8 along c, with a harmonic mean of 21.6."]}, "run_times": {"this_property": ["r²SCAN single point with band energies (12 atoms, 175 k-points, bands at 37 k-points): 35 s on 4 vCPUs (Intel Xeon).", "r²SCAN single point with band energies, 15 runs (12 atoms, 175 k-points): from 12 s (bands at 104 k-points) to 93 s (bands at 769 k-points) on 16 vCPUs, summing to 8.5 min.", "BoltzTraP2, band interpolation and Boltzmann transport, 5 runs (12 atoms, 6 bands): from 3 s (224 irreducible k-points) to 31 s (1,539 irreducible k-points) on 4 vCPUs (AMD EPYC), summing to 57 s.", "BoltzTraP2, band interpolation and Boltzmann transport (12 atoms, 6 bands, 5,058 irreducible k-points): 98 s on 32 vCPUs (AMD EPYC).", "Together these used 3.2 vCPU-hours."]}}